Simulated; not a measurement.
{"formula": "C8H16N2O8S2", "space_group": "P-1", "property": "lattice thermal conductivity", "of": {"temperature_K": 600}, "method": {"name": "the phonons' Boltzmann equation with three-phonon, four-phonon and isotope scattering, and wave-like tunnelling between branches, on forces from r²SCAN+rVV10", "program": "The DFT code, phono3py 4.13 and FourPhonon 1.3, with our own scripts for the force constants", "known_error": "In our tests near 300 K, some in PBEsol, crystals that were too anharmonic for this method or had imaginary modes came out at 0.3 to 4 times the measured value."}, "notes": ["An element's sites are numbered in the order in which the structure lists them.", "Wavevectors q are in the reciprocal axes of the conventional cell.", "The remaining notes are on the crystal's structure and ground state.", "In a crystal of molecules, the gap in r²SCAN+rVV10 was typically 35 to 45% narrower than by G₀W₀ in our tests."], "caution": "Some of these results are doubtful; see the notes after them.", "values": {"conductivity_W_per_m_K": null}, "structure": {"cell": {"a": 5.23, "b": 6.452, "c": 10.194, "alpha": 88.34, "beta": 77.26, "gamma": 70.9}, "sites": [["C", "2i", 0.0484, 0.0066, 0.2218], ["C", "2i", 0.069, 0.1951, 0.1321], ["C", "2i", 0.1348, 0.4141, 0.5132], ["C", "2i", 0.3264, 0.8825, 0.2554], ["H", "2i", 0.0062, 0.1141, 0.8297], ["H", "2i", 0.1223, 0.3143, 0.1847], ["H", "2i", 0.1532, 0.7766, 0.6128], ["H", "2i", 0.1695, 0.0323, 0.5828], ["H", "2i", 0.2327, 0.1301, 0.0425], ["H", "2i", 0.2626, 0.4585, 0.8938], ["H", "2i", 0.3651, 0.8677, 0.6756], ["H", "2i", 0.5037, 0.6693, 0.3761], ["O", "2i", 0.2265, 0.2319, 0.4508], ["O", "2i", 0.2395, 0.4755, 0.5992], ["O", "2i", 0.3056, 0.7623, 0.3599], ["O", "2i", 0.4551, 0.1107, 0.8148], ["N", "2i", 0.1724, 0.9145, 0.654], ["S", "2i", 0.2598, 0.6637, 0.9164]], "relaxed_in": "r²SCAN+rVV10", "starting_structure": "a measured one from the Crystallography Open Database"}, "ground_state": {"method": "r²SCAN+rVV10", "program": "dft", "energy_above_hull_meV_per_atom": 130, "magnetic_order": "none"}, "notes_on_the_results": {"notes": ["The conductivity isn't settled, since at 600 K the calculated widths of its phonons are on average 58.5% of their frequencies, counting none as over 100%, and we trust this perturbation theory only up to 8%. Without four-phonon scattering, whose calculated rates are unsure once they are so high, the mean width would be 8.2%. The fitted force constants give no imaginary phonon.", "Much of the heat would pass by tunnelling between modes, which this method overestimates in a crystal of weakly bound layers, chains or molecules. The solution itself came to 2.87 W/(m K), as a mean over directions. That and the figures below may be far off, and count as no values. In our tests, crystals that were too anharmonic mostly came out at 0.4 to 0.9 times their measured conductivities, but CuI at 4 times. The force constants were fitted to the forces in 142 randomly displaced supercells, with Born charges found by perturbation theory with r²SCAN.", "By direction, the solution came to 2.78 W/(m K) along a, 3.56 along b and 2.64 along c, and its principal values are 2.23, 2.44 and 3.94. The lowest lies 31° from c. The lowest isn't settled, since much of it is tunnelling between modes, which this method overestimates across weakly bound layers or chains. The middle principal value, 2.44, may be too high, since 99% of it is tunnelling between modes, which this method overestimates across weakly bound chains or molecules.", "The heat capacity is 2.94 MJ/(m³ K). In displacements as large as classical thermal motion's, the cubic forces are 19% of the harmonic ones. The strongest bonds set that figure, which says little of a loosely held atom. Over all the modes, most of which carry little heat, the phonons' widths are on average 58.5% of their frequencies, and would be 8.2% without four-phonon scattering. Four-phonon collisions make 84% of the scattering of those that carry the heat.", "Half of the heat is carried by phonons below 59 cm⁻¹, and nine tenths below 1234, in a spectrum that reaches 3396 and whose widest gap runs from 2227 to 2642. Half is carried by free paths of over 0.17 nm, in modes that hold 0.68% of the heat capacity. Half is carried by phonons that are faster than 2.3 km/s, and half by those that live longer than 0.10 ps. These medians follow whichever modes still carry the heat, so more scattering can raise them.", "By frequency, in steps of 200 cm⁻¹ from zero, the shares of the heat are 79, 2, 5, 3, 1, 0 and 6%, with 4% above 1400. By branch, counted from the lowest at each wavevector, the first 6 carry 23, 23, 4, 16, 2 and 4%, and the other 102 together 29%.", "These are the 8 modes with the largest shares of the heat on this mesh of 147 wavevectors, each with its number of equivalent wavevectors, its frequency, speed and lifetime, and their joint share: branch 4 at q = (1/7, 0, 1/3), ×2, 62 cm⁻¹, 3.0 km/s, 0.36 ps, 6.1%; branch 1 at q = (1/7, 1/7, 0), ×2, 24 cm⁻¹, 2.6 km/s, 0.34 ps, 3.6%; branch 1 at q = (0, 0, 1/3), ×2, 21 cm⁻¹, 2.2 km/s, 0.33 ps, 3.4%; branch 2 at q = (0, 1/7, 0), ×2, 24 cm⁻¹, 3.1 km/s, 0.24 ps, 2.9%; branch 2 at q = (1/7, 1/7, 0), ×2, 26 cm⁻¹, 2.7 km/s, 0.25 ps, 2.9%; branch 4 at q = (0, 0, 1/3), ×2, 48 cm⁻¹, 3.5 km/s, 0.11 ps, 2.8%; branch 1 at q = (0, 1/7, 0), ×2, 19 cm⁻¹, 2.3 km/s, 0.40 ps, 2.7%; branch 2 at q = (1/7, 2/7, 0), ×2, 41 cm⁻¹, 3.4 km/s, 0.17 ps, 2.4%. The modes nearest Γ also stand for the longer waves that the mesh misses, so their shares, and those of the lowest frequencies, depend on the mesh. The four-phonon rates are sampled at random, so the lifetime and share of a mode that is scattered mostly that way can be far off.", "It would be 11% higher without four-phonon scattering, the same with one isotope of each element, and the same by relaxation times, which treat every collision as resisting the flow. Tunnelling between modes gives 99% of it, or 2.8 W/(m K), which is left out of the shares of the heat above. In grains of 100 nm, whose walls scatter every phonon, it is 2.87 W/(m K), or 100% as much. That includes 2.8 W/(m K) of tunnelling, which was calculated again with the walls' scattering added to the modes' widths. Of the heat in those grains, tunnelling aside, half is carried below 60 cm⁻¹ and nine tenths below 1234, and the lowest three branches carry 49%. Tunnelling isn't calculated again for the mean values without four-phonon scattering and with one isotope of each element, but is held at 2.8 W/(m K).", "By the fitted force constants, the lowest optical mode at Γ is 43 cm⁻¹, with 43% of its kinetic energy on S, 33% on O (15% on O2) and 14% on C; and the lowest mode of the waves that double the cell, at q = (0, 0, 1/2), is 27 cm⁻¹, moving the atoms mostly along a, with 50% of its kinetic energy on O (15% on O2 and 14% on O3), 28% on C (10% on C3) and 10% on N. Under 40 cm⁻¹ the fit can be off by tens of cm⁻¹, and can hide a weak instability. A mode can be low because its atoms are heavy, so these shares needn't show which atom is held most loosely.", "At 600 K its phonons are strongly damped. Heat then also shifts their frequencies, which is left out, and can change the value by a third or more. The widths and the four-phonon share may be too high, and the conductivity too low, since the crystal has stiff bonds, with phonons up to 3396 cm⁻¹, and where such bonds swing, as in a molecular ion, this method can overstate four-phonon scattering. Hydrogen's zero-point motion is large, and its effect on the force constants is left out. In our test, r²SCAN gave LiH 1.5 times its measured conductivity, and NaH 3 times a pressed pellet's.", "In its harmonic spectrum, by frozen waves, a mode at Γ or on the zone's boundary is too soft, beside the calculation's noise, to be sure of its frequency or that it's real."]}, "run_times": {"this_property": ["Drawing of randomly displaced supercells: 8 s on 4 vCPUs (AMD EPYC).", "r²SCAN+rVV10 single point, 146 runs: from 5 s (180 atoms, 1 k-point) to 22 s (180 atoms, 2×2×2 k-mesh) on 16 vCPUs, summing to 27 min.", "r²SCAN DFPT permittivity and Born charges with their ground state (36 atoms, 32 k-points, further k-points of its own for the field's response): 44 s on 16 vCPUs (Intel Xeon).", "phono3py and FourPhonon, phonon Boltzmann transport with three-phonon scattering and randomly sampled four-phonon processes, after a fit of force constants to given forces (36 atoms, 147 three-phonon q-points): 33 min on 32 vCPUs (AMD EPYC).", "Together these used 25 vCPU-hours."]}}